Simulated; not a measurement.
{"material": "amorphous SiO₂/largely crystalline HfO₂ with an oxide layer of 50% Lu and 50% Sc", "family": "dipole layers between amorphous silica and largely crystalline hafnia", "design": {"dopant": "Sc", "codopant": "Lu", "share": 50}, "added_cations_1e14_per_cm2": {"Lu": 3.63, "Sc": 3.63}, "method": "Learned potentials made this structure. NEP89 quenched the two films, and PET-MAD relaxed them, and then, with every mass set to 25 u, melted the middle of the stack at 5000 K, held it at 3200 K for 4.5 ps, cooled it to 1400 K in 9 ps and then to 100 K, and relaxed it. r²SCAN at 500 eV (PAW, Γ point, dipole correction) then relaxed it for up to 12 steps, towards 0.12 eV/Å. Atoms tagged 0 stayed where the potentials put them, and those tagged 2 moved as one body. The undoped stacks' and crystalline oxides' values were calculated beforehand in the DFT code, with the same PAW files. A threshold shift is the vacuum step of a blank, which is the same stack with a layer of HfO₂, less this stack's.", "check_against_measurements": "This method missed its check: for six elements, differences between mean shifts were 0.32 V off, where 0.25 was allowed and predicting no change gives 0.44. That supports a large change's direction, and not its size. The other quantities are unchecked. No measured shift was compared for Lu. Measured with Sc alone, in other stacks: −0.05 V for a whole film of its oxide, with fixed charge taken out (Adachi et al., ECS Transactions 11(4), 157, 2007).", "limits": "There is no silicon channel, gate metal or fixed charge, and the layer was put at the interface by hand. The potentials have no explicit long-range electrostatics. PET-MAD's energies favour large dipoles more than r²SCAN's do, so it probably exaggerates differences between layers. The slab's free faces can set its gap. The melt's height is fixed by an assumed volume for each oxide, which the added thickness mostly repeats.", "note": "This is one small glass. Its step scatters from glass to glass by 0.6 to 1.2 V, depending on the layer, so only the mean of many is a prediction. A state's shares are as the DFT code divides it among the atoms, and another division would give other shares.", "zero_of_the_shifts": "The blank only adds HfO₂ to HfO₂, which should shift nothing, yet its vacuum step lies 0.26 ± 0.05 V from that of the stack with no layer, for an unknown cause. So the zero of these shifts is unsure by about that much, and those from the blank were mostly more negative than the measured ones. This layer's mean shift is negative from the blank and positive from the stack with no layer, so the calculation doesn't show which way it moves a threshold.", "threshold_shift_of_all_cells_V": {"mean": -0.151, "standard_error": 0.079, "cells": 128, "mean_from_the_stack_with_no_layer": 0.113}, "r2SCAN": {"vacuum_step_hafnia_less_silica_eV": -1.418, "slab_gap_eV": 4.359, "highest_filled_state_shares": {"O": 0.95, "Si": 0.03, "Hf": 0.0, "Lu": 0.0, "Sc": 0.01}, "lowest_empty_state_shares": {"O": 0.4, "Si": 0.0, "Hf": 0.59, "Lu": 0.01, "Sc": 0.0}, "threshold_shift_V": -0.509, "largest_force_left_eV_per_angstrom": 0.049, "dopants": {"Lu": {"effective_coordination_number": 5.59, "oxygen_bond_angstrom": 2.223, "share_of_its_oxygens_on_Si": 0.26, "share_of_its_oxygens_on_Hf": 0.79}, "Sc": {"effective_coordination_number": 4.29, "oxygen_bond_angstrom": 2.029, "share_of_its_oxygens_on_Si": 0.72, "share_of_its_oxygens_on_Hf": 0.28}}, "Si_O_Si_bridges": 38, "oxygens_on_one_Si": 20, "O_O_bonds": 0}, "structure_from_the_learned_potentials": {"cell_angstrom": [10.5, 10.5, 29.0], "elements": "O O O O Si O O Si Si Si O O Si O O O O Si Si O O O O O Si Si O Si O O O O O Si Si Si O Si Si Si Si O O O O O O Si O O O O O O O O O O Si Si Si O O Si O O Si O O O Si O O O O O Hf O O Hf O O O O Hf O O O O O O O Hf O Hf O Hf O O Hf O O Hf Hf Hf Hf O Hf Hf O O Hf O O Hf O O O O O O Hf Hf O Hf O O O O O Hf Hf Hf O O Hf O Hf O O Hf O O O Lu O Lu Sc O O Sc O O Lu Sc O O O Sc Lu O O O O", "tags": "10110100000110001001000101100101011111111000110110010101111011101001000121111222212212211111221112221112111221121212212121112112121222221221122211111111111111111111", "positions_angstrom": [[2.511, 7.607, 9.336], [8.428, 9.501, 7.355], [1.408, 2.603, 9.407], [7.698, 8.757, 13.405], [6.46, 1.243, 5.879], [6.338, 4.02, 12.308], [7.334, 5.438, 5.596], [0.918, 10.482, 6.393], [5.293, 10.36, 8.124], [8.407, 6.592, 6.054], [3.147, 2.494, 5.962], [8.01, 5.322, 13.996], [6.917, 5.43, 12.734], [2.041, 4.934, 5.932], [6.105, 4.55, 7.846], [6.341, 0.931, 7.471], [5.545, 0.2, 9.678], [0.314, 2.493, 8.206], [7.405, 8.448, 8.051], [3.443, 6.979, 11.545], [0.814, 1.424, 7.116], [8.409, 8.034, 5.224], [5.873, 8.886, 7.662], [4.419, 5.432, 9.793], [0.693, 5.272, 6.8], [5.581, 1.479, 15.007], [3.944, 7.831, 16.248], [3.574, 0.929, 6.007], [9.287, 2.164, 8.599], [5.074, 2.858, 9.904], [3.861, 0.274, 7.483], [5.642, 1.234, 11.904], [2.281, 0.068, 5.495], [1.068, 7.844, 8.527], [9.162, 8.716, 14.032], [9.302, 5.92, 13.125], [3.264, 6.987, 14.09], [2.998, 6.24, 10.17], [8.726, 3.189, 9.78], [6.245, 3.87, 16.599], [4.061, 6.268, 12.849], [7.872, 6.982, 7.546], [10.147, 10.115, 5.445], [5.003, 0.852, 5.209], [8.228, 6.044, 11.795], [10.254, 7.752, 9.435], [0.218, 3.897, 7.465], [6.065, 1.584, 10.396], [1.538, 1.645, 15.022], [9.927, 5.966, 6.029], [1.153, 6.205, 8.028], [5.704, 6.505, 12.918], [7.592, 0.254, 5.219], [10.089, 10.003, 13.714], [3.555, 4.084, 7.973], [8.289, 4.663, 9.353], [2.129, 4.328, 15.124], [3.046, 6.018, 18.031], [1.156, 3.592, 10.69], [6.264, 4.364, 6.214], [3.549, 8.486, 14.81], [1.818, 2.961, 12.041], [1.837, 5.075, 10.409], [4.898, 4.13, 8.886], [4.419, 2.213, 14.132], [6.743, 2.852, 5.764], [3.355, 4.049, 6.347], [10.011, 3.503, 10.797], [0.94, 9.397, 7.597], [4.732, 4.597, 5.659], [8.635, 9.6, 5.746], [7.484, 8.2, 9.632], [4.485, 9.696, 21.976], [6.054, 1.101, 19.768], [8.612, 6.47, 18.202], [5.571, 6.396, 18.586], [0.879, 3.34, 13.807], [7.254, 0.95, 23.735], [1.956, 9.695, 21.769], [0.714, 2.697, 23.358], [7.253, 7.952, 23.747], [0.466, 9.873, 17.443], [7.253, 4.445, 23.741], [4.81, 4.451, 23.784], [0.587, 10.398, 15.363], [4.81, 7.945, 23.786], [4.489, 2.699, 21.97], [3.05, 7.97, 20.071], [8.511, 0.954, 20.092], [0.084, 5.006, 13.066], [3.095, 4.427, 20.153], [0.455, 6.376, 17.185], [5.959, 2.697, 23.364], [9.732, 9.696, 21.978], [4.477, 4.615, 18.648], [2.08, 9.112, 15.035], [7.215, 2.764, 19.659], [4.812, 0.949, 23.786], [7.205, 6.205, 21.786], [5.957, 9.696, 23.367], [7.674, 4.56, 16.667], [3.103, 0.956, 20.14], [9.571, 0.812, 18.217], [0.708, 6.197, 23.36], [1.901, 2.71, 19.67], [9.794, 8.062, 17.605], [0.451, 8.108, 19.361], [3.37, 7.947, 22.255], [5.953, 6.198, 23.367], [9.57, 2.536, 13.752], [3.044, 9.701, 18.094], [8.618, 7.949, 22.269], [0.632, 4.208, 19.039], [7.203, 9.698, 21.782], [7.219, 6.127, 19.694], [4.488, 6.199, 21.967], [10.066, 4.451, 23.789], [8.71, 2.681, 18.116], [2.007, 7.95, 23.733], [5.937, 4.387, 20.046], [9.734, 6.2, 21.974], [9.571, 4.685, 17.789], [7.146, 9.799, 19.711], [8.457, 9.633, 18.182], [3.374, 4.448, 22.252], [4.738, 1.095, 16.321], [4.771, 4.513, 16.431], [1.96, 2.7, 21.769], [3.184, 2.777, 18.097], [2.007, 4.444, 23.726], [1.773, 9.681, 19.543], [3.375, 0.947, 22.253], [8.621, 4.449, 22.267], [10.067, 0.948, 23.787], [9.736, 2.701, 21.975], [0.712, 9.695, 23.359], [7.931, 7.959, 20.226], [8.624, 0.948, 22.264], [2.007, 0.945, 23.723], [8.486, 4.503, 20.018], [8.72, 2.739, 15.43], [1.957, 6.204, 21.774], [10.064, 7.945, 23.791], [7.209, 2.703, 21.78], [4.486, 0.746, 18.42], [5.946, 3.039, 17.984], [1.599, 6.246, 19.591], [6.17, 9.872, 12.979], [0.688, 1.092, 19.373], [9.877, 7.364, 13.464], [8.656, 6.61, 9.766], [4.555, 9.3, 13.899], [10.161, 3.915, 16.037], [2.298, 6.19, 16.032], [4.59, 3.093, 12.333], [5.602, 9.307, 18.625], [6.696, 0.538, 14.427], [9.458, 1.064, 16.177], [4.198, 7.947, 18.238], [3.17, 2.703, 15.911], [9.434, 8.578, 15.671], [7.552, 2.175, 10.327], [6.568, 2.79, 15.401], [3.736, 4.721, 12.873]]}, "structure_after_r2SCAN": {"cell_angstrom": [10.5, 10.5, 29.0], "elements": "O O O O Si O O Si Si Si O O Si O O O O Si Si O O O O O Si Si O Si O O O O O Si Si Si O Si Si Si Si O O O O O O Si O O O O O O O O O O Si Si Si O O Si O O Si O O O Si O O O O O Hf O O Hf O O O O Hf O O O O O O O Hf O Hf O Hf O O Hf O O Hf Hf Hf Hf O Hf Hf O O Hf O O Hf O O O O O O Hf Hf O Hf O O O O O Hf Hf Hf O O Hf O Hf O O Hf O O O Lu O Lu Sc O O Sc O O Lu Sc O O O Sc Lu O O O O", "tags": "10110100000110001001000101100101011111111000110110010101111011101001000121111222212212211111221112221112111221121212212121112112121222221221122211111111111111111111", "positions_angstrom": [[2.519, 7.616, 9.348], [8.428, 9.501, 7.355], [1.411, 2.627, 9.41], [7.544, 9.109, 13.663], [6.46, 1.243, 5.879], [6.268, 4.283, 12.391], [7.334, 5.438, 5.596], [0.918, 10.482, 6.393], [5.293, 10.36, 8.124], [8.407, 6.592, 6.054], [3.147, 2.494, 5.962], [8.001, 5.506, 14.115], [6.848, 5.675, 12.879], [2.041, 4.934, 5.932], [6.105, 4.55, 7.846], [6.341, 0.931, 7.471], [5.522, 0.256, 9.69], [0.314, 2.493, 8.206], [7.405, 8.448, 8.051], [3.436, 7.032, 11.595], [0.814, 1.424, 7.116], [8.409, 8.034, 5.224], [5.873, 8.886, 7.662], [4.41, 5.431, 9.823], [0.693, 5.272, 6.8], [5.538, 1.983, 15.273], [3.698, 8.341, 16.396], [3.574, 0.929, 6.007], [9.287, 2.164, 8.599], [5.072, 2.898, 9.919], [3.861, 0.274, 7.483], [5.556, 1.417, 11.972], [2.281, 0.068, 5.495], [1.078, 7.841, 8.537], [9.007, 9.111, 14.3], [9.243, 6.272, 13.252], [3.155, 7.382, 14.183], [3.013, 6.274, 10.214], [8.726, 3.177, 9.818], [6.122, 4.418, 16.825], [3.948, 6.498, 13.031], [7.872, 6.982, 7.546], [10.147, 10.115, 5.445], [5.003, 0.852, 5.209], [8.132, 6.361, 11.953], [10.265, 7.745, 9.451], [0.218, 3.897, 7.465], [6.023, 1.629, 10.442], [1.52, 2.137, 15.126], [9.927, 5.966, 6.029], [1.153, 6.205, 8.028], [5.604, 6.694, 13.171], [7.592, 0.254, 5.219], [9.899, 10.419, 13.939], [3.555, 4.084, 7.973], [8.276, 4.674, 9.467], [1.966, 4.853, 15.294], [2.868, 6.635, 18.226], [1.162, 3.632, 10.676], [6.264, 4.364, 6.214], [3.326, 8.912, 14.915], [1.846, 3.121, 12.07], [1.834, 5.123, 10.411], [4.898, 4.13, 8.886], [4.417, 2.669, 14.314], [6.743, 2.852, 5.764], [3.355, 4.049, 6.347], [10.026, 3.488, 10.829], [0.94, 9.397, 7.597], [4.732, 4.597, 5.659], [8.635, 9.6, 5.746], [7.486, 8.205, 9.627], [4.295, 10.4, 22.224], [5.886, 1.771, 20.064], [8.39, 7.158, 18.46], [5.362, 7.072, 18.823], [0.996, 3.827, 13.796], [7.064, 1.654, 23.984], [1.766, 10.398, 22.018], [0.524, 3.4, 23.606], [7.064, 8.656, 23.996], [0.288, 10.512, 17.6], [7.064, 5.149, 23.99], [4.62, 5.154, 24.033], [0.436, 10.965, 15.52], [4.62, 8.648, 24.035], [4.299, 3.402, 22.219], [2.893, 8.657, 20.282], [8.356, 1.636, 20.33], [0.08, 5.452, 13.021], [2.954, 5.099, 20.382], [0.296, 7.046, 17.569], [5.769, 3.401, 23.613], [9.542, 10.4, 22.227], [4.316, 5.264, 18.85], [1.833, 9.514, 15.145], [7.058, 3.422, 19.907], [4.622, 1.653, 24.035], [7.015, 6.909, 22.035], [5.767, 10.4, 23.616], [7.495, 5.21, 16.907], [2.931, 1.642, 20.392], [9.42, 1.491, 18.393], [0.519, 6.901, 23.609], [1.732, 3.399, 19.906], [9.607, 8.73, 17.887], [0.279, 8.833, 19.634], [3.181, 8.65, 22.504], [5.763, 6.901, 23.616], [9.68, 3.149, 13.999], [2.875, 10.381, 18.305], [8.428, 8.652, 22.518], [0.449, 4.891, 19.37], [7.014, 10.402, 22.031], [7.004, 6.826, 19.941], [4.298, 6.903, 22.216], [9.876, 5.154, 24.037], [8.553, 3.354, 18.39], [1.817, 8.654, 23.982], [5.764, 5.058, 20.258], [9.544, 6.904, 22.223], [9.365, 5.365, 18.133], [6.986, 10.484, 19.953], [8.291, 10.328, 18.411], [3.184, 5.152, 22.501], [4.652, 1.686, 16.579], [4.641, 5.034, 16.608], [1.77, 3.403, 22.018], [2.995, 3.427, 18.297], [1.817, 5.148, 23.975], [1.63, 10.367, 19.786], [3.186, 1.651, 22.501], [8.432, 5.153, 22.516], [9.877, 1.652, 24.036], [9.546, 3.404, 22.223], [0.522, 10.398, 23.608], [7.757, 8.651, 20.475], [8.434, 1.652, 22.513], [1.817, 1.649, 23.972], [8.292, 5.206, 20.265], [8.706, 3.519, 15.596], [1.768, 6.907, 22.022], [9.875, 8.649, 24.04], [7.019, 3.406, 22.029], [4.337, 1.421, 18.69], [5.791, 3.642, 18.235], [1.433, 6.94, 19.804], [6.047, 10.277, 13.271], [0.543, 1.774, 19.538], [9.694, 7.702, 13.794], [8.656, 6.642, 9.829], [4.35, 9.761, 14.062], [10.034, 4.652, 16.413], [2.034, 6.734, 16.258], [4.53, 3.344, 12.435], [5.431, 9.97, 18.879], [6.579, 0.966, 14.697], [9.394, 1.795, 16.364], [4.022, 8.622, 18.397], [3.083, 3.265, 16.1], [9.241, 9.071, 15.932], [7.536, 2.182, 10.381], [6.535, 3.285, 15.687], [3.589, 4.941, 13.109]]}, "run_times": ["melt and quench of 2 cells with the learned potential PET-MAD, 64 runs (164 atoms): 2,068 to 5,318 s each on 4 vCPUs (AMD EPYC, Intel Xeon).", "r²SCAN relaxation, 128 runs (164 atoms): 130 to 958 s each on 16 vCPUs (AMD EPYC, Intel Xeon).", "HSE06 single point, 4 runs (164 atoms): 495 to 709 s each on 16 vCPUs (AMD EPYC)."]}